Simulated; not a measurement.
{"formula": "RuRhCuGe", "space_group": "F-43m", "property": "Bader charges", "method": {"name": "r²SCAN, with Bader's analysis of the density", "program": "our DFT code", "known_error": "In our tests on over 100 crystals, our DFT code's and VASP's mean charges of an element differed by 0.01 e in the median, and by about 0.3 e at most, in perchlorates, where our DFT code's match a calculation with all the electrons."}, "notes": ["A Bader charge is not an oxidation state: in a salt it's usually smaller, and in an alloy it also counts how the atoms share the space.", "Our own script averages the atoms' charges, and gives any maximum of the density on a bond between two like atoms of a non-metal or metalloid to those atoms.", "Electrons between the atoms, as in an electride, count as an atom's unless the density has a maximum there."], "values": {"mean_charges_e": {"Ru": -0.24, "Rh": -0.41, "Cu": 0.24, "Ge": 0.41}, "mean_basin_volumes_Å3": {"Ru": 15.1, "Rh": 15.1, "Cu": 10.0, "Ge": 12.0}}, "structure": {"cell": {"a": 5.93}, "sites": [["Ru", "4a", 0, 0, 0], ["Rh", "4b", 0.5, 0.5, 0.5], ["Cu", "4c", 0.25, 0.25, 0.25], ["Ge", "4d", 0.75, 0.75, 0.75]], "relaxed_in": "r²SCAN", "starting_structure": "a calculated one from the Alexandria database"}, "ground_state": {"method": "r²SCAN", "program": "our DFT code", "energy_above_hull_meV_per_atom": 91, "magnetic_order": "none"}, "run_times": {"this_property": ["Our DFT code, r²SCAN single point with Bader charges (4 atoms, 16×16×16 k-mesh): 16 s on 4 vCPUs (AMD EPYC)."]}}